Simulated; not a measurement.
{"formula": "Y3Fe2Sn4", "space_group": "P-1", "property": "altermagnetism and spin splitting", "method": {"name": "r²SCAN", "program": "dft", "known_error": "Its classing of a given order agreed with a second analysis for all 137 antiferromagnets in our tests, so it is as sure as the calculated order and structure."}, "notes": ["These values belong to the calculated collinear order, which may well not be the real one, and another order would have others.", "The values leave out spin–orbit coupling.", "The remaining notes are on the crystal's structure and ground state.", "r²SCAN puts the magnetic metals Cr, Fe and Co too low in energy beside many of their compounds, so one that has been made can seem unstable, most of all where that element is among its competing phases.", "r²SCAN can give a metal moments that are too large, or that the real one lacks, and can choose the wrong order."], "caution": "The crystal's structure or ground state is in some doubt; see the notes after the results.", "values": {"is_altermagnet": false, "largest_spin_moment_within_a_sphere_μB": 2.72}, "structure": {"cell": {"a": 4.399, "b": 6.209, "c": 8.617, "alpha": 105.56, "beta": 90.43, "gamma": 109.62}, "sites": [["Y", "1a", 0, 0, 0], ["Y", "2i", 0.3657, 0.7456, 0.3079], ["Fe", "2i", 0.3417, 0.5858, 0.601], ["Sn", "2i", 0.0533, 0.161, 0.3846], ["Sn", "2i", 0.3012, 0.5934, 0.9147]], "relaxed_in": "r²SCAN", "starting_structure": "a guess, made by putting other elements into a structure that a learned potential had relaxed, and scaling its cell"}, "ground_state": {"method": "r²SCAN", "program": "dft", "energy_above_hull_meV_per_atom": 85, "magnetic_order": "antiferromagnetic"}, "notes_on_the_results": {"notes": ["In the calculated order, spins are parallel out to 2.48 Å, and opposed in all of the Fe–Fe pairs at 3.16 Å and in all at 4.40 Å. The real crystal's pattern can be another.", "It isn't an altermagnet, since a translation takes one spin's atoms to the other's, which makes the two spins' bands the same at every k-point. None of the orders that were searched is one.", "The remaining notes are on the crystal's structure and ground state.", "The crystal's relaxation began in space group C2/m with 9 atoms in the primitive cell, and didn't keep that symmetry.", "Against the structure on which the magnetic orders were first compared, the lowest one's relaxation strains the crystal by up to 2.7% and shifts atoms by up to 0.25 Å."]}}